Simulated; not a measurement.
{"formula": "Pt3Bi2Se2", "space_group": "I2_13", "property": "Seebeck coefficient against doping and temperature", "of": {"carriers": "electrons"}, "method": {"name": "Boltzmann equation at a constant relaxation time, on HSE06's bands with spin–orbit coupling, as our own script fitted them to its levels and r²SCAN's", "program": "The DFT code and BoltzTraP2 26.3.1", "known_error": "In our tests on five undoped semimetals at 300 K, it had the wrong sign in two, and missed the measured coefficients by 8 to 79 μV/K, while it gave another, Fe₂VAl, a false gap of about 1 eV. In later tests with the DFT code on ScAs and WSi₂, whose bands overlap by over 1 eV, it had the right signs, and missed their small coefficients by up to 7 μV/K. Our only test on a doped crystal whose bands overlap by over 0.1 eV in r²SCAN was Cu₃SbSe₄, which is really a semiconductor, and there it missed measured coefficients by up to 370 μV/K."}, "notes": ["Each mass is that of one parabolic band with as many electrons and the same conductivity or Seebeck coefficient. Those are of the electrons alone, and count the undoped crystal's own among them.", "While one sign of carrier conducts, the coefficient depends on how the relaxation time changes with energy, and not on its length. The second set of values has scattering in proportion to the density of states, which in doped crystals missed measurements by more, nearly always falling short, and sometimes had the wrong sign. Among undoped semimetals it had the measured sign in CoSi, NbP, NbAs, TaAs and ScAs, but on r²SCAN's bands not in Fe₂VAl.", "Doping only moves the Fermi level in the static crystal's bands, which is crude at 10²¹ per cm³. Phonon drag and polarons are left out, and whether the crystal can be so doped or so heated isn't calculated."], "caution": "Some of these results are doubtful; see the notes after them.", "structure": {"cell": {"a": 8.608}, "sites": [["Pt", "12b", 0.2969, 0, 0.25], ["Bi", "8a", 0.0173, 0.0173, 0.0173], ["Se", "8a", 0.2821, 0.2821, 0.2821]], "relaxed_in": "r²SCAN", "starting_structure": "a calculated one from the Materials Project"}, "values": {"net_doping_per_cm3": [1e+18, 1e+19, 1e+20, 1e+21], "seebeck_coefficient_microvolt_per_K": {"300 K": [-7, -7, -6, -3], "600 K": [-10, -10, -10, -5], "900 K": [-11, -11, -10, -5]}, "seebeck_coefficient_with_scattering_by_density_of_states_microvolt_per_K": {"300 K": [-2, -2, 0, 16], "600 K": [-5, -5, -3, 8], "900 K": [-10, -10, -8, 1]}, "conductivity_over_relaxation_time_1e18_per_ohm_m_s": {"300 K": [160, 160, 160, 170], "600 K": [160, 160, 160, 170], "900 K": [160, 160, 160, 160]}, "undoped_seebeck_coefficient_microvolt_per_K": {"300 K": -7, "600 K": -10, "900 K": -11}, "undoped_seebeck_coefficient_with_scattering_by_density_of_states_microvolt_per_K": {"300 K": -2, "600 K": -5, "900 K": -10}, "undoped_conductivity_over_relaxation_time_1e18_per_ohm_m_s": {"300 K": 160, "600 K": 160, "900 K": 160}, "undoped_carriers_of_each_sign_per_cm3": {"300 K": 1.1e+21, "600 K": 1.2e+21, "900 K": 1.3e+21}, "fermi_level_above_the_conduction_band_bottom_eV": {"300 K": [0.52, 0.52, 0.53, 0.63], "600 K": [0.52, 0.52, 0.53, 0.63], "900 K": [0.52, 0.52, 0.53, 0.62]}, "conductivity_mass_in_electron_masses": {"300 K": [0.41, 0.41, 0.42, 0.53], "600 K": [0.45, 0.45, 0.45, 0.56], "900 K": [0.5, 0.5, 0.51, 0.61]}, "seebeck_mass_in_electron_masses": {"300 K": [0.85, 0.85, 0.82, 0.64], "600 K": [0.84, 0.84, 0.82, 0.62], "900 K": [0.79, 0.79, 0.78, 0.61]}, "highest_power_factor_over_relaxation_time_1e10_W_per_m_K2_s": {"300 K": 0.69, "600 K": 1.6, "900 K": 1.9}, "doping_at_that_power_factor_per_cm3": {"300 K": 1e+17, "600 K": 1e+17, "900 K": 1e+17}, "seebeck_coefficient_at_that_power_factor_microvolt_per_K": {"300 K": -7, "600 K": -10, "900 K": -11}, "overlap_of_these_bands_eV": 1.9}, "ground_state": {"method": "r²SCAN", "program": "dft", "energy_above_hull_meV_per_atom": 22, "magnetic_order": "none"}, "notes_on_the_results": {"notes": ["The bands are r²SCAN's, corrected by a fit to HSE06's own levels at 46 k-points. Near the edges the fit misses a point that is left out of it by about 18 meV, on average.", "The bands have an overlap of 1.90 eV, against an overlap of 1.69 eV in r²SCAN with spin–orbit coupling. A narrow gap or an overlap can change much with the method, and these results with it.", "Within 0.3 eV of their bottom, the conduction bands have minima at a point near k = (0.93, 0.07, 0.07) (one valley, in one spin–orbit branch) and at a point near k = (0.57, 0.43, 0) (12 valleys, in one spin–orbit branch, 0.30 eV higher). Here k is in the reciprocal axes of the conventional cell. Valleys with a barrier of under 15 meV between them count as one. Where the coupling parts the spins, a valley that is named for a point may lie beside it.", "BoltzTraP2 interpolated the bands from 574 k-points that symmetry leaves distinct, and misses further points in and around the overlap by about 3 meV.", "If the real crystal has a gap, even HSE06 may leave it too narrow or closed, since the structure was relaxed without one, which can move the bonds that set it.", "The undoped crystal's own electrons and holes change the coefficient by 10 μV/K or more up to 10²¹ per cm³ at 300 K, up to 10²¹ at 600 K and up to 10²¹ at 900 K, and the second set's often at heavier doping and lower temperature too. Those values hang on the overlap, and on giving electrons and holes the same relaxation time.", "The undoped values hang on the overlap, and the coefficient above all on the assumption that electrons and holes have the same relaxation time.", "The highest power factor is sought among the dopings of 10¹⁷ to 10²¹ per cm³ that give the coefficient the carriers' own sign, and leave the Fermi level within 0.5 eV of the overlap. At 300, 600 and 900 K it is still rising at one of those limits. At 300, 600 and 900 K its coefficient is under 100 μV/K in size, so the carriers' own conduction of heat would leave a poor thermoelectric.", "The remaining notes are on the crystal's structure and ground state.", "Learned potentials relaxed some other structures of this formula and put them higher, and DFT didn't calculate them, so one may still be lower."]}, "run_times": {"this_property": ["r²SCAN+SOC single point with band energies, 15 runs (14 atoms, 6×6×6 k-mesh): from 18 s (bands at 4 k-points) to 81 s (bands at 54 k-points) on 16 vCPUs (AMD EPYC), summing to 15 min.", "Gaussian-process model of a hybrid's correction to the bands, 4 runs: 1 to 2 s each on 4 vCPUs (Intel Xeon), summing to 7 s.", "HSE06+SOC single point with band energies, 7 runs (14 atoms, 3×3×3 k-mesh, bands at 6 k-points, light settings): 2.4 to 3.1 min each on 32 vCPUs (AMD EPYC), summing to 19 min.", "BoltzTraP2, band interpolation and Boltzmann transport (14 atoms, 36 bands, 574 irreducible k-points): 12 s on 4 vCPUs (Intel Xeon).", "BoltzTraP2, band interpolation and search for valleys (14 atoms, 36 bands, 574 irreducible k-points): 6 s on 4 vCPUs (Intel Xeon).", "Together these used 14 vCPU-hours."]}}